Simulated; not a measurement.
{"formula": "Na2CaFeCl6", "space_group": "P1", "property": "effective masses", "method": {"name": "r²SCAN+U without spin–orbit coupling or phonons, as the bare bands' conductivity masses, averaged over each edge's carriers at 300 K", "program": "The DFT code and BoltzTraP2 26.3.1"}, "notes": ["A carrier's mass is the harmonic mean over directions.", "The distance to the next band is the least at one k-point, among the states within 0.1 eV of the edge.", "A density-of-states mass is that of one band with both spins which would hold as many carriers.", "The moments are held in their order, which a real crystal may have lost at 300 K. Another order, even of nearly the same energy, can halve or double a heavy mass.", "Values are capped at 50 mₑ. A heavier mass is only rough, and the interpolation's noise can make it far too light.", "These masses can depend strongly on the U, and with the same U two codes differed by a quarter in one of our tests. Real carriers in such a crystal may hop as small polarons, which are left out.", "Coordinates of k are in the reciprocal axes of the conventional cell.", "The remaining notes are on the crystal's structure and ground state.", "In our tests on five chlorides and bromides, the gap in r²SCAN with a U was up to 1.5 eV too narrow.", "r²SCAN+U can choose the wrong magnetic order, or give one to a crystal that really has none.", "With a U, an order of the d orbitals can distort a crystal far more than it really does."], "caution": "Some of these results are doubtful; see the notes after them.", "values": {"electron_mass_mₑ": 21, "electron_masses_by_direction_mₑ": {"at 6° from [011]": 11, "at 11° from [01−1]": 31, "at 9° from the normal to the bc plane": 47}, "electron_density_of_states_mass_mₑ": 8.6, "effective_density_of_conduction_states_at_300_K_per_cm3": 6.4e+20, "conduction_bottom_at": "zone-boundary point k = (−0.5, 0.5, 0.5)", "distance_to_the_next_conduction_band_of_its_spin_eV": 0.04, "distance_to_the_conduction_bottom_of_the_other_spin_eV": 1.38, "hole_mass_mₑ": 20, "hole_masses_by_direction_mₑ": {"along [101]": 7.1, "at 6° from [110]": "over 50", "at 7° from [011]": "over 50"}, "hole_density_of_states_mass_mₑ": 14, "effective_density_of_valence_states_at_300_K_per_cm3": 1.3e+21, "valence_top_at": "zone-boundary point k = (0.5, −0.5, 0)", "distance_to_the_next_valence_band_of_its_spin_eV": 1.12, "distance_to_the_valence_top_of_the_other_spin_eV": 0.8}, "structure": {"cell": {"a": 6.77, "b": 6.812, "c": 7.173, "alpha": 90.6, "beta": 117.66, "gamma": 119.72}, "sites": [["Na", "1a", 0, 0, 0], ["Na", "1a", 0.0101, 0.5081, 0.5097], ["Ca", "1a", 0.4093, 0.7043, 0.1117], ["Fe", "1a", 0.4037, 0.2006, 0.6033], ["Cl", "1a", 0.2538, 0.4192, 0.3413], ["Cl", "1a", 0.2621, 0.3119, 0.8217], ["Cl", "1a", 0.5112, 0.9451, 0.8253], ["Cl", "1a", 0.5131, 0.0951, 0.346], ["Cl", "1a", 0.8829, 0.5654, 0.8263], ["Cl", "1a", 0.925, 0.8326, 0.3407]], "relaxed_in": "r²SCAN+U (U = 2.5 eV on Fe)", "starting_structure": "a calculated one from the Alexandria database"}, "ground_state": {"method": "r²SCAN+U", "program": "dft", "energy_above_hull_meV_per_atom": 25, "magnetic_order": "ferromagnetic", "kind_of_order_is_decided_in_this_method": false}, "notes_on_the_results": {"notes": ["Holes, whose edge lies at the zone-boundary point k = (0.5, −0.5, 0): 7.06 mₑ along [101], 150 at 6° from [110] and 360 at 7° from [011], with a harmonic mean of 19.8. Their density-of-states mass, that of one band with both spins which would hold as many carriers as all their valleys do, is 13.9 mₑ. At the edge's own wavevector, the next band of its spin lies 1.32 eV lower. Among the states within 0.1 eV of the edge, that vertical distance falls to about 1.12 eV. The other spin's edge lies about 0.80 eV lower.", "The remaining notes are on the crystal's structure and ground state.", "The crystal's relaxation began in space group R3 with 10 atoms in the primitive cell, and didn't keep that symmetry.", "The magnetic order is undecided, since the lowest states are too close to rank with confidence.", "The gap depends on the order: in r²SCAN+U and on the same k-points, another state, with opposed spins and no net moment, has a gap that is 0.06 eV wider."], "on_the_method": {"known_error": "We have no test on magnets or on bands as narrow as its electrons' and holes', whose masses depend strongly on the functional and the U, and whose real carriers often hop as small polarons."}}, "run_times": {"this_property": ["r²SCAN+U single point with band energies, 5 runs (10 atoms, 192 k-points, spin-polarised): from 30 s (bands at 302 k-points) to 56 s (bands at 1 k-point) on 16 vCPUs, summing to 3.3 min.", "BoltzTraP2, band interpolation and Boltzmann transport (10 atoms, 4 bands, 374 irreducible k-points): 4 s on 4 vCPUs (Intel Xeon).", "Together these used 53 vCPU-minutes."]}}